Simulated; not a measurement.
{"material": "amorphous Al₅₀Si₅₀ oxide", "family": "silicate glasses and oxynitrides", "design": {"base": "Si", "second": "Al", "second_percent": 50, "third": null, "third_percent": 0, "fourth": null, "fourth_percent": 0, "nitrogen": 0}, "nominal_atomic_percent": {"Al": 18.18, "O": 63.64, "Si": 18.18}, "method": "One cell of this glass, which learned potentials quenched from the melt and DFT then relaxed. One cell's values scatter about the glass's. Springs kept the hot anions from pairing. So fast a quench leaves more disorder than a real glass has, and the composition may really crystallise or unmix. VASP then calculated the cells in r²SCAN+rVV10 at one k-point, without spin. A cell counts as relaxed if no force is over 0.15 eV/Å. A learned potential proposes how the ions follow a strain or a field, and directions in which it slides are pinned. That can leave one cell's modulus a fifth too high. The moduli are Voigt's averages, an upper bound. Neighbours are counted within 1.32 times the cation's usual distance to its three nearest anions, and their means are over the cations. The mean bond length averages each kind of bond's median. The formation energy is from the elements' crystals and molecules, whose runs had their own cutoff and k-meshes, with no correction. The electrons' responses are plain r²SCAN's. The spectrum is of independent electrons on a finer mesh, with the empty bands raised by HSE06's shift. Tauc's line is fitted where α is 30,000 to 200,000 per cm, and no gap is given where it ends well below the cells' lowest transitions. The index is at 633 nm, from ε∞ in a finite field, with that spectrum's dispersion.", "check_against_measurements": {"summary": "Against measurements on dense films and bulk glasses of oxides and oxynitrides, this method's mean error, and its root-mean-square error in a change, were: density 1% low and 5% (45 cases); Young's modulus 18% low and 21% (29 cases); index 1% high and 3% (34 cases); dielectric constant κ 3% low and 37% (76 cases); Tauc gap 13% low and 23% (31 cases, and 1 with no value). Over amorphous materials of all sorts, they were 1% high and 2% for 50 bond lengths, and 1% high and 13% for 53 coordination numbers. No formation energy or thermal conductivity was compared.", "properties": {"density": {"bar": "met", "least_change_taken_as_resolved": "12%"}, "Young's modulus": {"bar": "missed, with an error in a change of 21% (23% among films), against a bar of 11% and 64% for predicting no change", "least_change_taken_as_resolved": "26%"}, "refractive index": {"bar": "missed, with an error in a change of 4.1% among films, against a bar of 3.5% and 19% for predicting no change", "least_change_taken_as_resolved": "7%"}, "dielectric constant κ": {"bar": "missed, with an error in a change of 37% (45% among films), against a bar of 15% and 90% for predicting no change", "least_change_taken_as_resolved": "57%"}, "Tauc gap": {"bar": "missed, with an error in a change of 23%, against a bar of 9% and 39% for predicting no change", "least_change_taken_as_resolved": "26%"}, "mean bond length": {"bar": "missed, with an error in a change of 2.7% among films, against a bar of 2% and 22% for predicting no change", "least_change_taken_as_resolved": "4%"}, "mean coordination number": {"bar": "missed, with an error in a change of 13% (15% among films), against a bar of 10% and 69% for predicting no change", "least_change_taken_as_resolved": "17%"}}}, "atoms_in_the_cell": {"Al": 18, "O": 63, "Si": 18}, "density_g_per_cm3": 2.493, "youngs_modulus_gpa": 87.542, "mean_coordination": 4.083, "mean_bond_length_angstrom": 1.697, "formation_energy_ev_per_atom": -3.049, "static_dielectric_constant": 4.994, "refractive_index": 1.533, "tauc_gap_ev": 6.404, "bulk_modulus_gpa": 60.832, "shear_modulus_gpa": 34.735, "electronic_dielectric_constant": 2.323, "hse06_gap_between_levels_at_gamma_ev": 6.034, "failures": [], "structure_from_the_learned_potential": {"cubic_cell_side_angstrom": 11.016, "positions_angstrom": {"Al": [[7.879, 7.129, 3.24], [6.829, 9.312, 10.469], [3.251, 7.321, 0.995], [6.08, 0.978, 0.891], [9.082, 8.297, 1.269], [6.622, 9.95, 2.458], [3.422, 5.382, 2.803], [4.513, 3.327, 5.089], [3.49, 5.804, 5.604], [6.573, 5.37, 4.814], [9.711, 3.546, 6.871], [9.13, 10.432, 9.652], [10.496, 2.369, 9.332], [2.703, 0.888, 4.973], [0.947, 6.914, 7.505], [0.961, 5.236, 5.116], [9.145, 8.071, 7.426], [0.364, 6.332, 2.292]], "O": [[5.427, 9.799, 7.404], [6.05, 1.672, 10.365], [6.611, 5.139, 6.518], [9.027, 7.369, 4.475], [4.14, 6.361, 10.913], [9.639, 4.006, 8.67], [7.825, 0.811, 4.575], [5.059, 5.964, 8.486], [1.923, 6.003, 6.433], [6.376, 7.052, 4.142], [4.152, 4.009, 2.092], [6.105, 7.884, 9.998], [3.633, 2.793, 10.113], [7.449, 0.621, 2.115], [10.614, 7.726, 1.661], [6.612, 5.413, 10.556], [0.516, 6.673, 4.116], [2.331, 2.371, 1.466], [7.923, 5.124, 3.684], [2.731, 0.502, 10.868], [3.528, 2.238, 4.023], [4.943, 4.893, 4.343], [3.384, 9.962, 8.918], [6.049, 10.181, 0.756], [8.776, 6.593, 8.234], [9.955, 0.239, 3.04], [7.415, 10.242, 9.07], [10.575, 7.574, 6.433], [1.763, 1.94, 6.022], [7.884, 9.036, 6.787], [3.036, 8.917, 0.423], [2.061, 6.18, 1.781], [10.346, 4.919, 2.519], [0.966, 0.028, 7.753], [4.833, 1.432, 1.955], [0.976, 2.52, 10.17], [7.975, 8.865, 2.577], [8.311, 2.913, 6.157], [4.502, 1.168, 8.215], [4.219, 7.063, 2.581], [9.584, 1.02, 9.86], [7.991, 6.766, 1.446], [9.324, 5.697, 10.618], [5.341, 9.328, 3.467], [5.719, 3.425, 8.479], [4.114, 4.371, 6.589], [0.996, 9.789, 10.049], [1.59, 0.165, 3.845], [10.032, 9.363, 8.47], [3.447, 10.886, 6.18], [4.043, 7.406, 5.16], [10.658, 2.177, 7.543], [5.869, 2.368, 5.452], [7.242, 0.667, 7.021], [9.001, 2.674, 3.159], [10.971, 9.214, 4.35], [1.521, 8.467, 7.843], [8.615, 9.287, 10.941], [2.501, 4.949, 4.28], [8.095, 4.136, 1.298], [10.647, 4.493, 5.823], [0.262, 6.083, 8.839], [10.613, 0.485, 5.551]], "Si": [[10.508, 7.764, 4.789], [0.55, 1.156, 6.68], [8.602, 1.121, 3.205], [5.438, 6.429, 10.001], [0.068, 10.807, 4.143], [2.353, 2.08, 10.866], [5.456, 4.709, 7.556], [6.976, 10.166, 7.461], [9.763, 5.627, 9.066], [3.707, 2.496, 2.323], [4.929, 7.832, 3.889], [4.966, 2.253, 9.326], [0.68, 9.639, 8.475], [8.921, 4.214, 2.712], [7.298, 1.739, 5.82], [4.098, 10.717, 7.642], [7.945, 5.47, 0.412], [2.602, 10.01, 10.359]]}}, "structure_relaxed_by_dft": {"cubic_cell_side_angstrom": 11.002, "positions_angstrom": {"Al": [[7.873, 7.129, 3.242], [6.825, 9.295, 10.456], [3.246, 7.314, 1.012], [6.07, 0.964, 0.883], [9.076, 8.297, 1.273], [6.617, 9.946, 2.469], [3.442, 5.366, 2.811], [4.501, 3.322, 5.078], [3.485, 5.798, 5.606], [6.566, 5.361, 4.796], [9.688, 3.549, 6.861], [9.123, 10.418, 9.637], [10.475, 2.383, 9.315], [2.702, 0.884, 4.957], [0.953, 6.907, 7.501], [0.962, 5.22, 5.114], [9.135, 8.066, 7.411], [0.375, 6.323, 2.298]], "O": [[5.419, 9.776, 7.388], [6.047, 1.651, 10.339], [6.597, 5.136, 6.5], [9.02, 7.353, 4.475], [4.122, 6.361, 10.898], [9.614, 4.006, 8.659], [7.805, 0.796, 4.567], [5.049, 5.957, 8.472], [1.922, 5.987, 6.432], [6.367, 7.039, 4.131], [4.165, 3.997, 2.081], [6.105, 7.87, 9.979], [3.633, 2.798, 10.095], [7.437, 0.629, 2.108], [10.6, 7.71, 1.671], [6.591, 5.402, 10.554], [0.528, 6.662, 4.118], [2.321, 2.374, 1.464], [7.918, 5.117, 3.678], [2.728, 0.514, 10.848], [3.525, 2.234, 4.01], [4.931, 4.89, 4.328], [3.386, 9.941, 8.917], [6.049, 10.155, 0.763], [8.752, 6.589, 8.215], [9.939, 0.231, 3.027], [7.411, 10.216, 9.054], [10.57, 7.561, 6.432], [1.77, 1.941, 6.009], [7.888, 9.039, 6.758], [3.031, 8.913, 0.445], [2.07, 6.166, 1.794], [10.349, 4.907, 2.521], [0.96, 0.037, 7.748], [4.818, 1.409, 1.943], [0.969, 2.536, 10.151], [7.971, 8.862, 2.58], [8.298, 2.907, 6.139], [4.488, 1.162, 8.198], [4.222, 7.055, 2.583], [9.575, 1.023, 9.836], [7.973, 6.765, 1.451], [9.302, 5.702, 10.605], [5.337, 9.328, 3.48], [5.718, 3.415, 8.462], [4.106, 4.356, 6.578], [0.995, 9.777, 10.041], [1.592, 0.164, 3.828], [10.021, 9.345, 8.458], [3.434, 10.862, 6.167], [4.034, 7.398, 5.161], [10.646, 2.191, 7.53], [5.849, 2.356, 5.44], [7.225, 0.672, 7.021], [8.997, 2.668, 3.169], [10.962, 9.202, 4.352], [1.532, 8.46, 7.832], [8.609, 9.276, 10.925], [2.501, 4.93, 4.281], [8.09, 4.127, 1.299], [10.619, 4.498, 5.812], [0.253, 6.084, 8.83], [10.598, 0.497, 5.536]], "Si": [[10.502, 7.751, 4.789], [0.549, 1.164, 6.671], [8.591, 1.117, 3.202], [5.423, 6.421, 9.989], [0.068, 10.793, 4.132], [2.346, 2.092, 10.845], [5.449, 4.7, 7.545], [6.967, 10.152, 7.446], [9.738, 5.626, 9.054], [3.704, 2.487, 2.315], [4.923, 7.829, 3.892], [4.96, 2.244, 9.307], [0.683, 9.629, 8.465], [8.919, 4.205, 2.714], [7.281, 1.732, 5.811], [4.088, 10.692, 7.631], [7.928, 5.466, 0.419], [2.601, 10.002, 10.358]]}}, "run_times": ["melt and quench on the learned potential PET-MAD-S 1.6, 6 runs (99 atoms): 3,460 to 7,322 s each on 4 vCPUs (AMD EPYC, Intel Xeon).", "r²SCAN+rVV10 relaxation in VASP, 6 runs (99 atoms): 212 to 810 s each on 16 vCPUs (AMD EPYC, Intel Xeon).", "r²SCAN response to a field in VASP, 4 runs (99 atoms): 563 to 975 s each on 16 vCPUs (AMD EPYC, Intel Xeon).", "r²SCAN+rVV10 force constants in VASP, 4 runs (99 atoms): 363 to 552 s each on 16 vCPUs (AMD EPYC, Intel Xeon).", "r²SCAN+rVV10 elastic constants in VASP, 6 runs (99 atoms): 612 to 950 s each on 16 vCPUs (AMD EPYC, Intel Xeon).", "HSE06 levels in VASP, 4 runs (99 atoms): 80 to 132 s each on 16 vCPUs (AMD EPYC, Intel Xeon).", "r²SCAN optical spectrum in VASP, 4 runs (99 atoms): 340 to 632 s each on 16 vCPUs (AMD EPYC, Intel Xeon)."]}